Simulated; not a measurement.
{"formula": "Zr5Si3", "space_group": "P6_3/mcm", "property": "sound speeds, the Debye temperature, and rough estimates of the thermal conductivity", "method": {"name": "Christoffel's equation for sound, starting from the crystal as relaxed in r²SCAN+D4", "program": "dft", "run_in": "r²SCAN+D4", "by_quantity": ["Debye temperature, longitudinal speed of sound, transverse speed of sound: r²SCAN+D4, from the elastic constants"], "in_general": "The elastic constants, from strained cells in the ground state's own method, give the speeds and the Debye temperature. Cahill's model gives the conductivity of a glass, and Slack's formula a rough one for the crystal, with no scattering calculated and the anharmonicity guessed from Poisson's ratio. In our test on 51 measured crystals, with r²SCAN's elastic constants, Slack's was typically off by a factor of 2.6, either way. The ground state's own program gives the stresses. Our own scripts fit the elastic constants to them, and apply the published formulas."}, "structure": {"cell": {"a": 7.983, "c": 5.56}, "sites": [["Zr", "4d", "1/3", "2/3", 0], ["Zr", "6g", 0.2539, 0, 0.25], ["Si", "6g", 0.6111, 0, 0.25]], "relaxed_in": "r²SCAN+D4", "starting_structure": "a measured one from the Crystallography Open Database"}, "values": {"longitudinal_sound_speed_of_a_polycrystal_in_km/s": 6.6, "shear_sound_speed_of_a_polycrystal_in_km/s": 3.92, "Debye_mean_of_the_sound_speeds_in_km/s": 4.34, "highest_sound_speed_in_any_direction_in_km/s": 6.84, "lowest_sound_speed_in_any_direction_in_km/s": 3.78, "acoustic_impedance_of_a_polycrystal_in_MRayl": 38.6, "Debye_temperature_from_the_elastic_constants_in_K": 482, "least_lattice_thermal_conductivity_at_300_K_by_Cahill's_model_in_W/(m_K)": 0.96, "lattice_thermal_conductivity_at_300_K_by_Slack's_formula_in_W/(m_K)": null}, "notes_on_the_results": {"notes": ["Sound, from the elastic constants by the DFT code's r²SCAN+D4: in a polycrystal 6.60 km/s lengthwise and 3.92 in shear, from a bulk modulus of 135 GPa, a shear modulus of 89.8 GPa and a density of 5.85 g/cm³. Its acoustic impedance is 38.6 MRayl.", "The three waves' speeds in km/s are 6.84, 3.90 and 3.78 along a; 6.54, 3.78 and 3.78 along c. Over all directions they range from 3.78 to 6.84.", "Debye temperature: 482 K, from a mean speed of 4.34 km/s, which is over the single crystal's directions and weights the slowest waves most.", "Cahill's model gives 0.96 W/(m K) at 300 K for the conductivity that its lattice would have as a glass, which is roughly the least that it could have.", "In r²SCAN+D4 it is a metal, whose electrons carry and scatter heat, so Slack's estimate is left out.", "A scan of these strained cells with the program dftd4 found no sharp step in D4."]}, "run_times": {"this_calculation": ["r²SCAN+D4 relaxation in a fixed cell for the elastic constants, 5 runs (16 atoms, 972 k-points): from 33 s to 2.0 min (both of those: 5 steps) on 16 vCPUs, summing to 6.6 min.", "dftd4, D4 dispersion coefficients under strain (16 atoms): 1 s on 4 vCPUs (Intel Xeon).", "Together these used 1.8 vCPU-hours."]}}